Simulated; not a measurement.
{"formula": "Sc3Hf4", "space_group": "P6_3/m", "property": "electric field gradients and quadrupole couplings", "method": {"name": "r²SCAN", "program": "dft", "known_error": "In our tests on 74 crystals, 83 quadrupole couplings of various elements lay typically 10% from the measured ones, and within 25% four times in five, though small ones can be far off."}, "notes": ["The gradients are for atoms at rest. Vzz is the tensor's principal value of largest size. A coupling is the size of eQVzz/h, for the isotope's tabulated quadrupole moment Q (Stone, IAEA, INDC(NDS)-0833, 2021). A site's number counts its element's sites in the structure's order.", "Spin–orbit coupling is left out, which can move the gradients at and beside Hf. In our tests it moved some heavy elements' by next to nothing, and Bi's in Bi₂Se₃ by over half."], "caution": "Some of these results are doubtful; see the notes after them.", "values": {"sites": {"Sc": {"Vzz_1e21_V_per_m2": 2.82, "asymmetry": 0.22, "Vzz_axis": "along c", "isotope": "45Sc", "quadrupole_coupling_size_MHz": 15.0, "highest_NQR_line_MHz": 3.2}, "Hf1": {"Vzz_1e21_V_per_m2": 4.19, "asymmetry": 0.0, "isotope": "177Hf", "quadrupole_coupling_size_MHz": 341, "highest_NQR_line_MHz": 73.1}, "Hf2": {"Vzz_1e21_V_per_m2": -12.2, "asymmetry": 0.47, "isotope": "177Hf", "quadrupole_coupling_size_MHz": 993, "highest_NQR_line_MHz": 208}}}, "structure": {"cell": {"a": 8.595, "c": 5.065}, "sites": [["Sc", "6h", 0.0503, 0.2457, 0.25], ["Hf", "2c", "1/3", "2/3", 0.25], ["Hf", "6h", 0.4856, 0.3862, 0.25]], "relaxed_in": "r²SCAN", "starting_structure": "a calculated one from the Alexandria database"}, "ground_state": {"method": "r²SCAN", "program": "dft", "energy_above_hull_meV_per_atom": 15, "magnetic_order": "none"}, "notes_on_the_results": {"notes": ["At Hf1 and Hf2, a coarser mesh of k-points may change the gradient by up to a quarter, or by 0.04 × 10²¹ V/m² where it is small."]}, "run_times": {"this_property": ["r²SCAN single point with electric field gradients, 2 runs (14 atoms): 19 s (832 k-points) and 32 s (360 k-points) on 16 vCPUs."]}}